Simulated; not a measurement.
{"formula": "Rb3SnBiSb2", "space_group": "Cm", "property": "orbital make-up of the electronic states", "method": {"name": "r²SCAN+rVV10, with Löwdin's projections of the states", "program": "our DFT code", "known_error": "In our tests on 61 crystals, our DFT code and VASP agreed within 0.05 eV on a centre and 1 point on a share nine times in ten, but another choice of orbitals often changes a share by 10 to 60% of itself, and typically moves a centre by 0.1 eV, or by 0.3 for an early metal's d and 0.7 for a metal's p."}, "notes": ["Our DFT code projects the states on free atoms' orbitals, made orthogonal by Löwdin's method, and our own script averages over energy, so counts and shares are approximate.", "A shell's centre is the mean energy of the middle 80% of its filled states, over all its element's atoms, and its marks are the means around their 10% and 90% points. Its count includes its share of the bonds, so a formally empty shell has one too.", "Energies are from the Fermi level, and states are counted down to −17 eV. A shell may have gaps between its marks, so its centre is a mean and needn't be a level. Weight in a distant band can pull a mark far out, and the centre too.", "Densities of states are of both spins, and are converged to about 5%, except beside narrow peaks and in dips. Those at the Fermi level are averaged over about 0.1 eV, so beside a steep edge they take in its tail.", "The empty d shell of Rb isn't projected on, though those of Ca, Sr and Ba are. So the other atoms' figures take in part of that weight, and can read up to about a fifth higher than they would beside one of those three.", "The rest of the states lies in shells that aren't named, such as most elements' outer s, or in no orbital, as between the atoms. Most metals' empty p shells aren't projected on, so their neighbours' counts and shares take in part of that weight.", "These states are calculated without spin–orbit coupling, which would split Bi 6p, Rb 4p, Sb 5p and Sn 5p."], "caution": "The crystal's structure or ground state is in some doubt; see the notes after the results.", "structure": {"cell": {"a": 18.241, "b": 4.398, "c": 7.243, "beta": 96.77}, "sites": [["Rb", "2a", 0, 0, 0], ["Rb", "2a", 0.2922, 0, 0.7532], ["Rb", "2a", 0.5873, 0, 0.4923], ["Sn", "2a", 0.3784, 0, 0.2373], ["Bi", "2a", 0.9163, 0, 0.5025], ["Sb", "2a", 0.219, 0, 0.2491], ["Sb", "2a", 0.6662, 0, 0.0089]], "relaxed_in": "r²SCAN+rVV10", "starting_structure": "a calculated one, made by putting other elements into a structure from the Materials Project or the Crystallography Open Database and relaxing it with the learned potential PET-OMat"}, "values": {"filled_shells": {"Rb 4p": {"electrons_per_atom": 6.0, "centre_eV": -12.63, "lower_mark_eV": -12.9, "upper_mark_eV": -12.4}, "Sn 5s": {"electrons_per_atom": 1.6, "centre_eV": -6.9, "lower_mark_eV": -10.3, "upper_mark_eV": -3.2}, "Sn 5p": {"electrons_per_atom": 2.6, "centre_eV": -2.41, "lower_mark_eV": null, "upper_mark_eV": -1.0}, "Bi 6s": {"electrons_per_atom": 1.8, "centre_eV": -10.57, "lower_mark_eV": -11.4, "upper_mark_eV": -7.6}, "Bi 6p": {"electrons_per_atom": 3.9, "centre_eV": -1.74, "lower_mark_eV": -4.6, "upper_mark_eV": -0.8}, "Sb 5s": {"electrons_per_atom": 1.7, "centre_eV": -9.5, "lower_mark_eV": -11.4, "upper_mark_eV": -6.1}, "Sb 5p": {"electrons_per_atom": 3.6, "centre_eV": -2.73, "lower_mark_eV": -6.1, "upper_mark_eV": -1.1}}, "states_at_the_fermi_level_per_eV_per_atom": 0.029, "mean_states_per_eV_per_atom_in_ranges_from_the_fermi_level": {"−1.5 to 0 eV": 0.48, "−0.3 to 0 eV": 0.048, "0 to 0.3 eV": 0.062, "0 to 1.5 eV": 0.41}, "shares_at_the_fermi_level_percent": {"Sb 5p": 49, "Bi 6p": 19, "Sn 5p": 9, "Sb 5s": 6, "Sn 5s": 2, "Bi 6s": 1, "the rest": 13}, "states_at_the_fermi_level_per_eV_per_atom_of_its_element": {"Sn 5s": 0.004, "Sn 5p": 0.019, "Bi 6s": 0.001, "Bi 6p": 0.039, "Sb 5s": 0.007, "Sb 5p": 0.05}}, "ground_state": {"method": "r²SCAN+rVV10", "program": "our DFT code", "energy_above_hull_meV_per_atom": 28, "magnetic_order": "none"}, "notes_on_the_results": {"notes": ["Part of Sn 5p lies far down, among the s bands, which pull its lower mark down to −7.9 eV, so that isn't given as a value.", "Within 1.5 eV of the Fermi level the density of states, per eV and atom and averaged over about 0.1 eV, is highest (1.12) at −1.35 eV. It stays above half of that from −1.78 to −0.88 eV, which reaches beyond those 1.5 eV. Within 1.5 eV of the Fermi level it is lowest (0.021) at −0.05 eV.", "The remaining notes are on the crystal's structure and ground state.", "The ground state's bands, in r²SCAN+rVV10, touch or overlap only slightly, and that functional can close a real gap."]}, "run_times": {"this_property": ["Our DFT code, r²SCAN+rVV10 single point with density of states (7 atoms, 196 k-points, 2,025-point k-mesh for the density of states): 2.5 min on 16 vCPUs (Intel Xeon)."]}}